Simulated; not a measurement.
{"formula": "YbPdSn", "space_group": "P-62m", "property": "optical response and colour of a metal", "method": {"name": "r²SCAN", "program": "dft", "known_error": "In our tests on 21 metals, its reflectance near 633 nm missed the measured one by 4 percentage points in the median, but by 19 to 28 in copper, TiN and AuAl₂, and in an earlier test by 38 in VN."}, "notes": ["The spectrum is that of independent particles, without local fields or spin–orbit coupling. The free electrons' damping isn't calculated, but taken as 0.1 eV. The transitions between bands are smeared by 0.1 eV, and their lifetimes, which would smooth peaks and dips, are left out.", "A reflectance is a flat surface's at normal incidence, and the colour is that of its mirror reflection in daylight. They and ε are means over polarisations. The film is free-standing and has that mean ε, and the sunlight is AM1.5G. The sphere is far smaller than the wavelength, and a value for a range is a mean over photon energy.", "Correlation, which makes the electrons of a narrow f band heavier, is left out, so the real plasma energies are probably lower. r²SCAN misplaces the f levels of Yb, so the transitions from or to them are unreliable.", "The lowest plasmon is taken as the first energy at which ε₁ rises through zero with an ε₂ under 2, or under 5 if that zero is sharp. The strongest peak of energy loss can lie far higher. Over 8 eV ε₁ often grazes zero, so the plasmon can be many eV wide, and another zero could have counted. Its energy hasn't been tested against measurement.", "The remaining notes are on the crystal's structure and ground state.", "A real form can lie above another if it is made at high pressure or temperature. DFT can also misrank two forms, as r²SCAN puts rutile above anatase, and hcp Co above bcc.", "r²SCAN binds trivalent Yb too weakly, by about 0.6 eV for each Yb atom beyond its usual error, and divalent YbCl₂ by 0.4, in our tests against measurement. It also puts Yb's filled 4f levels too high, which narrows the gap of a compound of divalent Yb or closes it."], "caution": "The crystal's structure or ground state is in some doubt; see the notes after the results.", "structure": {"cell": {"a": 7.631, "c": 3.859}, "sites": [["Yb", "3f", 0.4035, 0, 0], ["Pd", "1a", 0, 0, 0], ["Pd", "2d", "1/3", "2/3", 0.5], ["Sn", "3g", 0.7359, 0, 0.5]], "relaxed_in": "r²SCAN", "starting_structure": "a calculated one from the Materials Project"}, "values": {"unscreened_plasma_energy_of_free_electrons_eV": 3.09, "least_unscreened_plasma_energy_over_polarisations_eV": 2.75, "polarisation_of_plasmon_and_onset": "along c", "lowest_plasmon_eV": 13.28, "interband_onset_eV": null, "reflectance_percent": {"450 nm": 49, "550 nm": 51, "633 nm": 54, "650 nm": 53}, "permittivity_at_633_nm": {"ε1": -0.2, "ε2": 21}, "interband_ε2": {"0.5 eV": 67, "0.75 eV": 43, "1 eV": 19, "1.25 eV": 22, "1.5 eV": 23, "2 eV": 21, "3 eV": 10, "5 eV": 7.6}, "plasmonic_quality_−ε1/ε2_at_633_nm": 0.01, "colour_CIELAB": {"L*": 78, "a*": 0, "b*": 4, "C*": 4}, "sunlight_absorbed_by_an_opaque_piece_percent": 44, "daylight_through_a_10_nm_film_percent": 27, "width_of_hyperbolic_range_eV": 0.0, "absorption_of_a_small_sphere_in_water_um2_per_um3": {"400 to 700 nm": 19, "700 to 1350 nm": 6.1}, "mean_interband_ε2_from_800_to_2500_nm": 33}, "ground_state": {"method": "r²SCAN", "program": "dft", "energy_above_hull_meV_per_atom": 19, "magnetic_order": "none"}, "notes_on_the_results": {"notes": ["The free electrons' plasma energy is 3.09 eV (2.8 across c and 3.7 along c). The plasmon is given for light polarised along c, where the crystal conducts best. That polarisation's ε₁ first rises through zero at 1.27 eV, but with an ε₂ of 14 that is too damped to count as a plasmon. The lowest zero that is sharp, or has little loss, is the plasmon at 13.28 eV.", "Up to 8 eV, the mean ε₂ of the transitions between bands has a local peak of 23 at 1.5 eV. For light polarised along c, the ε₂ of the transitions between bands is already over 1 at 0.3 eV, the lowest energy that is looked at, so no onset is given. A clear window, in which it stays under 1 just above the plasmon, is looked for only where the plasmon lies under 5 eV.", "At 633 nm, by axis, ε is 1.6 + 18i across c and −3.9 + 27i along c. Depending on the polarisation, it reflects 50% across c and 61% along c, a contrast of 11 points.", "The absorption of a small sphere of it in water has no strong, clear peak between 0.5 and 5 eV, but rises to 69 μm² per μm³ by 5 eV. The sphere's plasmon needs ε₁ near −3.5 and a small ε₂.", "From 1.76 eV to 2.41 eV, ε₁ is negative for one polarisation and positive for another, and that is the widest of several such stretches. But to count as hyperbolic it has to be larger in size than ε₂ in both, and no such range is 0.05 eV wide. Within that stretch it comes nearest at 2.28 eV, where ε is 3.2 + 17i across c and −6.3 + 13i along c.", "The remaining notes are on the crystal's structure and ground state.", "The crystal lies 19 meV per atom above another structure of this formula, one from the Materials Project in space group Pnma.", "Spin–orbit coupling takes the ground state's density of states at the Fermi level from 1.07 to 2.15 per eV per atom. So large a change may come from a sharp peak, and is then unreliable."]}, "run_times": {"this_property": ["r²SCAN single point with independent-particle optics (9 atoms, 396 k-points, 86 empty bands): 36 min on 4 vCPUs (AMD EPYC)."]}}